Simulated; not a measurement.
{"series": "Al0.67Sc0.33N with 8 X on cation sites, in a cell of 48 formula units, as a film at +2% strain", "what_changes": "the element X", "about": "These values are gathered from the members' own records, and the series may have further members that aren't given here. A pair of members is compared in the methods that have both. The methods disagree on it if two put it in opposite orders, each by more than any stated margin, and it's otherwise too close to tell if one is within that margin. Signs are counted likewise. A percentage is null where the mean size is within the margin. Agreement between methods doesn't show that they're right.", "quantities": [{"quantity": "the wurtzite phase's gap, in eV", "methods_and_checks": ["DFT, from structures that the learned potential PET-MAD proposed. Each semilocal functional has its own relaxations, and any other method is a single point on those of r²SCAN+rVV10. A film is a bulk cell, strained from its own composition's stress-free wurtzite phase. The gap counts a defect's level. The nearest checks against measurements follow. The HSE06 gap, against AlScN, AlBN, AlYN and ZnMgO films: 12% off on 13 values (mark 10%); the changes are 39% off; 7 of 8 go the right way. This missed our marks."], "members": [{"member": "B", "r²SCAN+rVV10": 2.34, "r²SCAN": 2.33, "PBEsol": 1.98, "LDA": 1.92, "HSE06": 3.19}, {"member": "Y", "r²SCAN+rVV10": 2.6, "r²SCAN": 2.72, "PBEsol": 1.98, "LDA": 1.83, "HSE06": 3.38}, {"member": "La", "r²SCAN+rVV10": 2.4, "r²SCAN": 2.42, "PBEsol": 2.02, "LDA": 2.03, "HSE06": 3.15}, {"member": "Ga", "r²SCAN+rVV10": 3.22, "r²SCAN": 3.28, "PBEsol": 2.73, "LDA": 2.65, "HSE06": 4.08}], "agreement": {"margin": 0.03, "all methods": {"on_each_member's_sign": {"agree": 4, "disagree": 0}, "on_each_pair's_order": {"agree": 3, "disagree": 3}}, "r²SCAN against r²SCAN+rVV10": {"on_each_member's_sign": {"agree": 4, "disagree": 0}, "on_each_pair's_order": {"agree": 6, "disagree": 0}, "mean_difference": 0.0475, "mean_absolute_difference_as_percent_of_the_mean_size": 2.0, "mean_absolute_difference_in_changes_between_members_as_percent_of_their_mean_size": 15.1}, "PBEsol against r²SCAN+rVV10": {"on_each_member's_sign": {"agree": 4, "disagree": 0}, "on_each_pair's_order": {"agree": 4, "disagree": 1, "too_close_to_tell": 1}, "mean_difference": -0.463, "mean_absolute_difference_as_percent_of_the_mean_size": 17.5, "mean_absolute_difference_in_changes_between_members_as_percent_of_their_mean_size": 31.3}, "LDA against r²SCAN+rVV10": {"on_each_member's_sign": {"agree": 4, "disagree": 0}, "on_each_pair's_order": {"agree": 4, "disagree": 2}, "mean_difference": -0.533, "mean_absolute_difference_as_percent_of_the_mean_size": 20.2, "mean_absolute_difference_in_changes_between_members_as_percent_of_their_mean_size": 47.5}, "HSE06 against r²SCAN+rVV10": {"on_each_member's_sign": {"agree": 4, "disagree": 0}, "on_each_pair's_order": {"agree": 5, "disagree": 1}, "mean_difference": 0.81, "mean_absolute_difference_as_percent_of_the_mean_size": 30.7, "mean_absolute_difference_in_changes_between_members_as_percent_of_their_mean_size": 14.1}}}, {"quantity": "the barrier to uniform reversal by the layered hexagonal structure, in meV per formula unit", "methods_and_checks": ["DFT, from structures that the learned potential PET-MAD proposed. Each semilocal functional has its own relaxations, and any other method is a single point on those of r²SCAN+rVV10. A film is a bulk cell, strained from its own composition's stress-free wurtzite phase. A barrier is its top over the starting state, so it leaves out the larger climb from any lower structure on the way. Barriers have no measured values. The nearest checks against measurements follow, for r²SCAN+rVV10. The steepest slope of a uniform reversal's energy against its polarisation, in stress-free cells, against alloy films' coercive fields: 4.0 times as large on 9 values (mark 50%). This missed our marks. In clamped AlScN it's 6 times. Films switch by nuclei and moving walls. That slope's relative changes, against those of coercive fields: the changes are 39% off; 12 of 14 go the right way. This met our marks."], "members": [{"member": "B", "r²SCAN+rVV10": 210.5, "r²SCAN": 215.7, "PBEsol": 187.2, "LDA": 186.2, "HSE06": 215.0}, {"member": "Y", "r²SCAN+rVV10": 95.3, "r²SCAN": 106.3, "PBEsol": 61.7, "LDA": 55.3, "HSE06": 93.0}, {"member": "La", "r²SCAN+rVV10": 177.4, "r²SCAN": 183.6, "PBEsol": 142.7, "LDA": 141.6, "HSE06": 179.7}, {"member": "Ga", "r²SCAN+rVV10": 152.8, "r²SCAN": 163.9, "PBEsol": 121.4, "LDA": 114.8, "HSE06": 155.4}], "agreement": {"margin": 2.0, "all methods": {"on_each_member's_sign": {"agree": 4, "disagree": 0}, "on_each_pair's_order": {"agree": 6, "disagree": 0}}, "r²SCAN against r²SCAN+rVV10": {"on_each_member's_sign": {"agree": 4, "disagree": 0}, "on_each_pair's_order": {"agree": 6, "disagree": 0}, "mean_difference": 8.37, "mean_absolute_difference_as_percent_of_the_mean_size": 5.3, "mean_absolute_difference_in_changes_between_members_as_percent_of_their_mean_size": 6.1}, "PBEsol against r²SCAN+rVV10": {"on_each_member's_sign": {"agree": 4, "disagree": 0}, "on_each_pair's_order": {"agree": 6, "disagree": 0}, "mean_difference": -30.8, "mean_absolute_difference_as_percent_of_the_mean_size": 19.3, "mean_absolute_difference_in_changes_between_members_as_percent_of_their_mean_size": 9.8}, "LDA against r²SCAN+rVV10": {"on_each_member's_sign": {"agree": 4, "disagree": 0}, "on_each_pair's_order": {"agree": 6, "disagree": 0}, "mean_difference": -34.5, "mean_absolute_difference_as_percent_of_the_mean_size": 21.7, "mean_absolute_difference_in_changes_between_members_as_percent_of_their_mean_size": 13.3}, "HSE06 against r²SCAN+rVV10": {"on_each_member's_sign": {"agree": 4, "disagree": 0}, "on_each_pair's_order": {"agree": 6, "disagree": 0}, "mean_difference": 1.77, "mean_absolute_difference_as_percent_of_the_mean_size": 1.8, "mean_absolute_difference_in_changes_between_members_as_percent_of_their_mean_size": 5.6}}}, {"quantity": "the barrier on the lowest free path found, in meV per formula unit", "methods_and_checks": ["DFT, from structures that the learned potential PET-MAD proposed. Each semilocal functional has its own relaxations, and any other method is a single point on those of r²SCAN+rVV10. A film is a bulk cell, strained from its own composition's stress-free wurtzite phase. A barrier is its top over the starting state, so it leaves out the larger climb from any lower structure on the way. On a free path the rows of atoms needn't reverse in step, so its barrier depends on the cell's size. The main method is r²SCAN+rVV10. The other methods have only the saddle that is highest in the main one. Barriers have no measured values. The nearest checks against measurements follow, for r²SCAN+rVV10. The steepest slope of a uniform reversal's energy against its polarisation, in stress-free cells, against alloy films' coercive fields: 4.0 times as large on 9 values (mark 50%). This missed our marks. In clamped AlScN it's 6 times. Films switch by nuclei and moving walls. That slope's relative changes, against those of coercive fields: the changes are 39% off; 12 of 14 go the right way. This met our marks."], "members": [{"member": "B", "r²SCAN+rVV10": 63.5, "r²SCAN": 62.1, "PBEsol": 53.9, "LDA": 56.3, "HSE06": 61.7}, {"member": "Y", "r²SCAN+rVV10": 30.0, "r²SCAN": 30.6, "PBEsol": 24.9, "LDA": 24.0, "HSE06": 28.9}, {"member": "La", "r²SCAN+rVV10": 28.0, "r²SCAN": 26.6, "PBEsol": 24.9, "LDA": 25.5, "HSE06": 24.9}, {"member": "Ga", "r²SCAN+rVV10": 62.4, "r²SCAN": 61.3, "PBEsol": 57.8, "LDA": 58.5, "HSE06": 59.9}], "agreement": {"margin": 2.0, "all methods": {"on_each_member's_sign": {"agree": 4, "disagree": 0}, "on_each_pair's_order": {"agree": 4, "disagree": 0, "too_close_to_tell": 2}}, "r²SCAN against r²SCAN+rVV10": {"on_each_member's_sign": {"agree": 4, "disagree": 0}, "on_each_pair's_order": {"agree": 4, "disagree": 0, "too_close_to_tell": 2}, "mean_difference": -0.825, "mean_absolute_difference_as_percent_of_the_mean_size": 2.4, "mean_absolute_difference_in_changes_between_members_as_percent_of_their_mean_size": 4.5}, "PBEsol against r²SCAN+rVV10": {"on_each_member's_sign": {"agree": 4, "disagree": 0}, "on_each_pair's_order": {"agree": 4, "disagree": 0, "too_close_to_tell": 2}, "mean_difference": -5.6, "mean_absolute_difference_as_percent_of_the_mean_size": 12.2, "mean_absolute_difference_in_changes_between_members_as_percent_of_their_mean_size": 14.4}, "LDA against r²SCAN+rVV10": {"on_each_member's_sign": {"agree": 4, "disagree": 0}, "on_each_pair's_order": {"agree": 4, "disagree": 0, "too_close_to_tell": 2}, "mean_difference": -4.9, "mean_absolute_difference_as_percent_of_the_mean_size": 10.7, "mean_absolute_difference_in_changes_between_members_as_percent_of_their_mean_size": 11.7}, "HSE06 against r²SCAN+rVV10": {"on_each_member's_sign": {"agree": 4, "disagree": 0}, "on_each_pair's_order": {"agree": 4, "disagree": 0, "too_close_to_tell": 2}, "mean_difference": -2.12, "mean_absolute_difference_as_percent_of_the_mean_size": 4.6, "mean_absolute_difference_in_changes_between_members_as_percent_of_their_mean_size": 4.8}}}, {"quantity": "the polarisation that reverses by the layered hexagonal structure, in μC/cm²", "methods_and_checks": ["DFT, from structures that the learned potential PET-MAD proposed. Each semilocal functional has its own relaxations, and any other method is a single point on those of r²SCAN+rVV10. A film is a bulk cell, strained from its own composition's stress-free wurtzite phase. The nearest checks against measurements follow, for r²SCAN+rVV10. The polarisation, against the remanent one of AlScN, AlBN, AlYN, AlGdN, GaScN and ZnMgO films: 7% off on 15 values (mark 10%); the changes are 37% off; 6 of 6 go the right way. This met our marks."], "members": [{"member": "B", "r²SCAN+rVV10": 88.3, "r²SCAN": 89.8, "PBEsol": 84.4, "LDA": 84.0}, {"member": "Y", "r²SCAN+rVV10": 72.8, "r²SCAN": 75.6, "PBEsol": 66.2, "LDA": 63.4}, {"member": "La", "r²SCAN+rVV10": 83.5, "r²SCAN": 84.0, "PBEsol": 80.6, "LDA": 81.0}, {"member": "Ga", "r²SCAN+rVV10": 98.8, "r²SCAN": 100.1, "PBEsol": 96.7, "LDA": 96.2}], "agreement": {"margin": 0.3, "all methods": {"on_each_member's_sign": {"agree": 4, "disagree": 0}, "on_each_pair's_order": {"agree": 6, "disagree": 0}}, "r²SCAN against r²SCAN+rVV10": {"on_each_member's_sign": {"agree": 4, "disagree": 0}, "on_each_pair's_order": {"agree": 6, "disagree": 0}, "mean_difference": 1.52, "mean_absolute_difference_as_percent_of_the_mean_size": 1.8, "mean_absolute_difference_in_changes_between_members_as_percent_of_their_mean_size": 8.6}, "PBEsol against r²SCAN+rVV10": {"on_each_member's_sign": {"agree": 4, "disagree": 0}, "on_each_pair's_order": {"agree": 6, "disagree": 0}, "mean_difference": -3.87, "mean_absolute_difference_as_percent_of_the_mean_size": 4.5, "mean_absolute_difference_in_changes_between_members_as_percent_of_their_mean_size": 17.5}, "LDA against r²SCAN+rVV10": {"on_each_member's_sign": {"agree": 4, "disagree": 0}, "on_each_pair's_order": {"agree": 6, "disagree": 0}, "mean_difference": -4.7, "mean_absolute_difference_as_percent_of_the_mean_size": 5.5, "mean_absolute_difference_in_changes_between_members_as_percent_of_their_mean_size": 27.1}}}]}